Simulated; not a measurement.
{"formula": "YbPuRu2", "space_group": "R-3m", "property": "magnetic ground state among collinear orders", "method": {"name": "r²SCAN", "program": "dft", "known_error": "On compounds of Ce, Yb and the actinides in our tests, it told rightly whether a magnet has a net moment or is an antiferromagnet in 29 of 41, and gave moments to 30 of 43 that have no magnetic order."}, "notes": ["The moments are spins alone, and a site's is that within a sphere whose radius is about 0.4 of its atom's shortest bond.", "The polarisation is averaged over about 0.1 eV.", "r²SCAN binds trivalent Yb too weakly, by about 0.6 eV for each Yb atom beyond its usual error, and divalent YbCl₂ by 0.4, in our tests against measurement. It also puts Yb's filled 4f levels too high, which narrows the gap of a compound of divalent Yb or closes it.", "A partly filled 5f shell has several states in r²SCAN, and a calculation can end in one that is up to 0.1 eV per atom above the lowest, with another gap and another ranking of the magnetic orders. In our tests, r²SCAN's volumes for metals with moments on plutonium ran from 6% too small to 10% too large.", "The moments on plutonium are the spins alone, without the orbital moment, which opposes the spin and is usually as large or larger. The real moments on plutonium, and their order, may be quite different, and in many such metals they vanish.", "Spin–orbit coupling, which is left out, splits the 5f bands of plutonium, and DFT can miss strong correlation in them, so the real states at the Fermi level may be quite different.", "r²SCAN can give a metal moments that are too large, or that the real one lacks, and can choose the wrong order."], "caution": "Some of these results are doubtful; see the notes after them.", "values": {"magnetic_order": "ferrimagnetic", "kind_of_order_is_decided_in_this_method": true, "net_moment_μB_per_formula_unit": 3.18, "magnetisation_T": 0.48, "site_moments_μB": {"Yb": -0.38, "Pu": 3.95, "Ru": -0.56}, "spin_polarisation_at_fermi_level_percent": 68, "list_of_orders": [{"order": "the ground state's order (spins opposed in none of the Pu–Pu pairs at 4.59 Å and all of the Pu–Yb pairs at 3.40 Å)", "energy_meV_per_magnetic_atom": 0}, {"order": "spins opposed in 1/3 of the Pu–Pu pairs at 4.59 Å and half of the Pu–Yb pairs at 3.40 Å", "energy_meV_per_magnetic_atom": 96}, {"order": "spins opposed in 2/3 of the Pu–Pu pairs at 4.59 Å and 1/3 of the Pu–Yb pairs at 3.40 Å", "energy_meV_per_magnetic_atom": 138}, {"order": "spins opposed in all of the Pu–Pu pairs at 4.59 Å and half of the Pu–Yb pairs at 3.40 Å", "energy_meV_per_magnetic_atom": 192}]}, "structure": {"cell": {"a": 5.014, "c": 10.705}, "sites": [["Yb", "3a", 0, 0, 0], ["Pu", "3b", 0, 0, 0.5], ["Ru", "6c", 0, 0, 0.2755]], "relaxed_in": "r²SCAN", "starting_structure": "a calculated one from the Alexandria database"}, "ground_state": {"method": "r²SCAN", "program": "dft", "energy_above_hull_meV_per_atom": 0}, "notes_on_the_results": {"notes": ["By their coarse meshes of k-points, the list's energies can be several meV off.", "This is the lowest state found from seven collinear starts. The list's distances and energies, per Pu, are from rougher runs with fewer k-points, on the structure relaxed from parallel spins. Some spins of a parallel start turned over by themselves, so there is no relaxed parallel state to compare with. The list leaves out further states, from +276 up.", "Its bands and formation energy have no values with spin–orbit coupling, since the further runs for that didn't find the crystal's magnetic state again.", "The sizes of their spin moments in μB with the coupling, and in brackets without it, are: Yb 0.27 (0.38), Pu 3.72 (3.95), Ru 0.50 (0.57), net 3.12 (3.17) per formula unit."]}}